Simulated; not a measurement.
{"formula": "Zr3TiO8", "space_group": "I-42m", "property": "point defect", "of": {"defect": "Cl on O's site", "site": ["O", "8i", 0.2222, 0.2222, 0.4085]}, "method": {"name": "r²SCAN supercell at one k-point, searched from several starting structures in PBEsol, relaxed in VASP, given its energies by single points in our DFT code, corrected for its size, and set against HSE06's band edges", "program": "VASP 6.6.1 for the supercells' structures, with our DFT code for their energies, our DFT code for the band edges and the permittivity, and pydefect 0.10.1 for the correction", "known_error": "Twenty donors' levels were 0.15 eV from measured ones on average, but the seven deeper than 0.1 eV were 0.4 off and the worst 1.4; formation energies were 0.5 eV off for Schottky and Frenkel pairs, nearly all in halides, and a like calculation of neutral oxygen vacancies was 0.8 eV off. All those tests but the oxygen vacancies' had VASP's energies for the supercells, and not our DFT code's. The cells weren't relaxed again in our DFT code, which would usually change the energies only slightly. A capture's relaxation and emission peak are more sensitive to that."}, "notes": ["Charges from +1 to −1 were calculated, in a supercell of 60 atoms whose images lie 9.5 Å apart. There, at one mean-value k-point, away from Γ, VASP relaxed nine defect structures with PBEsol, and then, with r²SCAN, the best at each charge that the defect held. A relaxation stops, often at its first step in the second functional, once it is predicted to gain under 4 meV more in the first or 8 meV in the second, and that gain is counted. One that runs out of steps may have up to 50 meV left. The size correction (after Kumagai and Oba) uses a static permittivity of 18 to 49 by axis. Of two sites it is on the one that is lowest at a charge of +1, by 0.81 eV in PBEsol. Its other charges were started only there, and on another site its levels may differ.", "Only the nearest neighbours are listed, so longer bonds may be left out. In such a compound of Ti, HSE06's gap may be too wide as well as too narrow, and the levels' depths err with it. The edges' error also passes into the formation energies of charged states, and of those with a shallow or localised carrier.", "The remaining notes are on the crystal's structure and ground state.", "In a wide-gap oxide of Ti, V, Nb, Ta, Mo or W, the gap in r²SCAN is typically 0 to 15% below the measured edge of absorption, by our tests."], "caution": "Some of these results are doubtful; see the notes after them.", "values": {"host_band_gap_eV": 5.13, "stable_charges": [1, 0], "further_charges_may_be_stable": true, "transition_levels": [{"charges": "+1/0", "above_valence_band_eV": 4.33, "below_conduction_band_eV": 0.79}], "formation_energy_with_fermi_level_at_valence_band_top_eV": {"+1": -1.84, "0": 2.5}, "formation_energy_with_fermi_level_in_mid_gap_eV": 0.72, "growth_for_these_energies": {"favours_the_defect": "most", "chemical_potentials_from_elements_at_0_K_eV": {"Cl": -1.9, "O": -4.0}, "in_equilibrium_with": ["the phases into which the crystal would decompose, in its place", "solid ZrO₂ from the Materials Project", "solid TiOCl from our own calculations"]}, "unpaired_electrons": {"+1": 0, "0": 1}, "capture_of_a_carrier": {"charge_before": 0, "captures": "hole", "zero_phonon_line_eV": 4.34, "relaxation_energy_eV": null, "mean_phonon_energy_meV": null, "huang_rhys_factor": null, "classical_barrier_to_nonradiative_capture_eV": null, "emission_peak_if_radiative_eV": null, "emission_width_at_300_K_eV": null}}, "structure": {"cell": {"a": 5.041, "c": 10.462}, "sites": [["Zr", "2a", 0, 0, 0], ["Zr", "4d", 0, 0.5, 0.25], ["Ti", "2b", 0, 0, 0.5], ["O", "8i", 0.2073, 0.2073, 0.1572], ["O", "8i", 0.2222, 0.2222, 0.4085]], "relaxed_in": "r²SCAN", "starting_structure": "a calculated one from the Materials Project"}, "ground_state": {"method": "r²SCAN", "program": "our DFT code", "energy_above_hull_meV_per_atom": 22, "magnetic_order": "none"}, "notes_on_the_results": {"notes": ["Aligned by the mean electrostatic potential, HSE06's valence-band top lies 0.69 eV below r²SCAN's, and its conduction-band bottom 0.59 eV above r²SCAN's, whose gap is 3.85 eV with the supercell's settings. Unless it is said below, a deep level stays put while those edges move, so its depth changes by that edge's shift.", "The formation energies and levels are from single points in our DFT code with r²SCAN, at the same k-point, on the structures that VASP relaxed: the perfect cell's and the defect's at charges of +1 and 0. The elements' energies are our DFT code's too, as the chemical potentials are. The structures, the spins, the orbitals that decide which states count and the relaxation that follows a capture are VASP's. So are r²SCAN's own gap and band edges above, and the energy by which the perfect crystal traps a carrier, which therefore compares only roughly with the energies here.", "At a charge of +1, it has 1 Ti at 2.33 Å, 3 Zr at 2.54 to 2.66 Å and 6 O at 2.70 to 2.76 Å, where O had 1 Ti at 1.85 Å, 3 Zr at 2.20 to 2.44 Å and 6 O at 2.56 to 2.71 Å. At a charge of 0, with one unpaired electron and 77% of the atoms' spin on one Ti, it has 1 Ti at 2.31 Å, 3 Zr at 2.54 to 2.66 Å and 6 O at 2.69 to 2.76 Å, where O had 1 Ti at 1.85 Å, 3 Zr at 2.20 to 2.44 Å and 6 O at 2.56 to 2.71 Å.", "These energies put the crystal 22 meV per atom above its competing phases of other formulas, which is within the functional's error, so it is taken as level with them, which narrows the chemical potentials' range or fixes them.", "At a charge of 0 the defect can capture a hole from the valence-band top, which frees 4.34 eV. The energy that the atoms then give to phonons is too sensitive to the small forces that were left on the initial structure, so it isn't given, and nor is what follows from it. Any error in HSE06's gap passes into these energies. The hole is taken from its band's edge, though by this method it first traps itself in this crystal, by 0.44 eV, which would lower the zero-phonon line by as much.", "At a charge of −1 the extra electrons spread widely from each of the search's usual starting structures that settled in PBEsol, whose conduction band lies too low. A DX centre isn't ruled out.", "Cl₂ and O₂ are taken as no richer than at 1000 K and 1 bar, and all else is at 0 K. With the Fermi level less than 1.84 eV above the valence-band top its energy is below zero, so it would form until it had pushed the Fermi level back."]}, "run_times": {"this_property": ["Our DFT code, r²SCAN single point, 4 runs: from 4 s (12 atoms, 75 k-points) to 36 s (60 atoms, 1 k-point) on 4 vCPUs, summing to 94 s.", "Our DFT code, HSE06 single point with band energies (12 atoms, 75 k-points, bands at 6 k-points): 58 s on 16 vCPUs (AMD EPYC).", "Our DFT code, r²SCAN single point with band energies (12 atoms, 147 k-points, bands at 4 k-points): 7 s on 4 vCPUs (AMD EPYC).", "Our DFT code, r²SCAN DFPT Γ-point phonons, permittivity and Born charges with their ground state (12 atoms, 75 k-points, further k-points of its own for the field's response): 16 s on 16 vCPUs (Intel Xeon).", "pydefect, finite-size charge corrections, 10 runs: 2 to 4 s each on 4 vCPUs (AMD EPYC), summing to 29 s.", "Its runs, timed or not, include those on the perfect crystal, and any on an element, but not those behind its hull of competing phases."]}}